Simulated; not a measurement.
{"formula": "MoF6", "space_group": "Im-3m", "property": "effective masses", "method": {"name": "r²SCAN+rVV10 without spin–orbit coupling or phonons, as the bare bands' conductivity masses, averaged over each edge's carriers at 300 K", "program": "The DFT code and BoltzTraP2 26.3.1"}, "notes": ["The distance to the next band is the least at one k-point, among the states within 0.1 eV of the edge.", "Coordinates of k are in the reciprocal axes of the conventional cell.", "The remaining notes are on the crystal's structure and ground state.", "A real form can lie above another if it is made at high pressure or temperature. DFT can also misrank two forms, as r²SCAN puts rutile above anatase, and hcp Co above bcc.", "In a crystal of molecules, the gap in r²SCAN+rVV10 was typically 35 to 45% narrower than by G₀W₀ in our tests."], "structure": {"cell": {"a": 6.324}, "sites": [["Mo", "2a", 0, 0, 0], ["F", "12e", 0.2891, 0, 0]], "relaxed_in": "r²SCAN+rVV10", "starting_structure": "a calculated one from the Materials Project"}, "values": {"electron_mass_mₑ": 21, "electron_density_of_states_mass_mₑ": 41, "effective_density_of_conduction_states_at_300_K_per_cm3": 6.5e+21, "conduction_bottom_at": "near k = (0.59, 0.38, 0.37)", "distance_to_the_next_conduction_band_eV": 0.0, "hole_mass_mₑ": 16, "hole_density_of_states_mass_mₑ": 32, "effective_density_of_valence_states_at_300_K_per_cm3": 4.5e+21, "valence_top_at": "Γ", "distance_to_the_next_valence_band_eV": 0.0}, "ground_state": {"method": "r²SCAN+rVV10", "program": "dft", "energy_above_hull_meV_per_atom": 46, "magnetic_order": "none"}, "notes_on_the_results": {"notes": ["Three bands meet at the valence top, to within 5 meV.", "The remaining notes are on the crystal's structure and ground state.", "The crystal lies 46 meV per atom above another structure of this formula, a measured one (COD 4343834) in space group Pnma."], "on_the_method": {"known_error": "We have no test on crystals of molecules or on bands as narrow as its electrons' and holes', whose masses depend strongly on the functional, and whose real carriers often hop as small polarons."}}, "run_times": {"this_property": ["r²SCAN+rVV10 single point with band energies, 4 runs (7 atoms, 5×5×5 k-mesh): from 4 s (bands at 2 k-points) to 9 s (bands at 131 k-points) on 4 vCPUs, summing to 22 s.", "r²SCAN+rVV10 single point with band energies, 2 runs (7 atoms, 5×5×5 k-mesh, bands at 320 k-points): 5 to 6 s each on 16 vCPUs (AMD EPYC).", "BoltzTraP2, band interpolation and Boltzmann transport (7 atoms, 9 bands, 122 irreducible k-points): 9 s on 4 vCPUs (AMD EPYC).", "Together these used 5.0 vCPU-minutes."]}}